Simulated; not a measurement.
{"fragment": "Ru(Me-amd)2(CO)2", "formula": "RuC10H18N4O2", "covered_by": "CH3*, 10 in the cell, or 5.9 a nm²", "abbreviations": {"Me-amd": "N,N'-dimethylacetamidinate, C4H9N2"}, "face": "Ru(10-15)", "about": "Part of a network of reactions for the thermal atomic layer deposition of Ru on itself. The slab was cut from the crystal at rev-vdW-DF2's lattice (a = 2.711, c = 4.276 Å), and is 7.2 Å thick, with its lowest 50% of atoms held. It has narrow (0001) terraces, between steps of both close-packed sorts. In rev-vdW-DF2's tests of this slab with Cl, CO and an adatom, a finer k-mesh than the energies' moved an energy of adsorption by up to 0.01 eV (0.6%), a wider cell (where the site was the same) by 0.01 eV (0.6%), and more held layers by 0.13 eV (7.0%), where the percentages are of those energies' mean size.", "method": "Plane-wave PAW DFT in our DFT code. rev-vdW-DF2 made the structures and vibrations, from starts that learned potentials proposed, and r²SCAN+rVV10, optB88-vdW and RPBE are single points on those structures. optB88-vdW is close kin to rev-vdW-DF2, so their agreement shows little. RPBE has no dispersion, so it binds large fragments too weakly, to the slab and to each other. A star marks what is adsorbed. Energies are electronic, with no zero-point energy unless they say so. PET-MAD ran with D3 dispersion. The slab is Ru100, with its lowest 50 atoms held, in a cell of 1.69 nm² by 30 Å, with a dipole correction. Its k-mesh is 2×2 shifted for structures and 2×2 shifted for energies, which are extrapolated from a Gaussian smearing of 0.2 eV. Each energy had a search for lower electronic states. rev-vdW-DF2's also tested for a magnet, and the other methods have spin only where it found one. In a bond or a structure the slab's atoms are marked (s) and the layer's (l), and z is from the slab's highest atom under the layer alone. Atoms count as bonded within 1.22 times the sum of their covalent radii plus 0.1 Å, and hollows of different stacking aren't told apart. Wavenumbers are with the slab held still, so by the reduced mass the stretch of a bond to one of its atoms is too low, by up to about half where that atom is much the lighter. The layer is held still too, so the stretch of a heavy atom's bond to one of its light atoms can be several times too low. The layer's copies are spectators, and whatever the equation names is added to them. Every structure has that same count, which stay whole on the slab but are arranged anew, and its energy is taken against the layer alone, as its own search arranged it, which needn't be the lowest way. What is added can squeeze the spectators into the rest of a small cell, which can cost more than on a wide face at this coverage. Only a metal atom that is added, bare or in a complex, may bond to spectators, and not if one of its ligands is their like. Any other bond to one counts as another species, and so as another step. Whether such a layer would form, or last at a process's temperature, isn't tested here.", "the_layer_alone_in_rev-vdW-DF2": {"copies_by_their_bonds": {"C to 2 Ru": 4, "C to 3 Ru": 4, "C to 2 Ru; H to 1 Ru": 1, "C to 1 Ru": 1}}, "known_errors": ["Against 9 binding energies of H, O and small molecules on Ru, Rh and Ir, derived from measurements, the mean absolute error was 0.33 eV (29% of the mean size) in rev-vdW-DF2, 0.49 (43%) in r²SCAN+rVV10, 0.33 (29%) in optB88-vdW and 0.29 (25%) in RPBE. In rev-vdW-DF2, all of them were too strong. RPBE's error is mostly that of NH₃ and two alkanes, which it binds too weakly or not at all. In rev-vdW-DF2, 7 differences between them of over 0.2 eV (0.61 on average) were 25% off, and 100% had the right sign. So rev-vdW-DF2 missed our pass mark (0.2 eV and 25%, with differences under 50% off and 85% right in sign). Trends between faces are barely tested. No measured case had a halogen, a precursor or a large ligand, or was on Mo or a compound.", "In all 26 whole reactions that were checked against tabulated enthalpies (of metal halides, carbonyls and RuO₄), all four methods put the way from the gaseous precursor to the film too far uphill, by a mean 1.6 to 1.9 eV a molecule (47% to 57% of the mean size). Their spread doesn't show this error, and how it's shared among the steps is unknown.", "That check is of clean faces. Among spectators only two values were checked, water's binding among O on Ru and CO's barrier to burning among O on Rh (with 0.44 of a layer, against the measured 0.5), and the mean absolute error was 0.18 eV (20% of the mean size) in rev-vdW-DF2, 0.33 (37%) in r²SCAN+rVV10, 0.18 (21%) in optB88-vdW and 0.27 (30%) in RPBE. These are too few for a pass.", "A lower arrangement may exist. A fragment that is no step's reactant has seldom had such a start.", "Of 161 random states and tops on covered faces, a search twice as long from another seed found one lower by over 0.1 eV for 29 (18%), by 1.12 eV at most, and only a higher one for 25. It found one for 1 of the 2 that had none.", "In 14 random cases with no spin in the narrower cells, VASP's r²SCAN+rVV10 gave the saddles' heights over their two ends within 0.008 eV of this program's on average (1.0% of their mean size), and 0.04 eV at worst."], "search": "The learned potential PET-MAD relaxed 56 starts, and then 32 changes to the lowest. The starts brought the free molecule down onto the layer or into a hole in it, or took its poses from the clean face, so a lower form may lie behind a barrier. One more had DFT's state on the clean face, held while the spectators settled. Some were set aside, as it broke up (3 starts). Another learned potential relaxed the lowest again. DFT relaxed 8 of the proposed structures. The given state is from one that was taken from the path of a step.", "reaction": "Ru(Me-amd)2(CO)2(g) → Ru(Me-amd)2(CO)2*", "its_energy_eV": {"covered": {"rev-vdW-DF2": -2.02, "r²SCAN+rVV10": -2.66, "optB88-vdW": -2.1, "RPBE": 3.36, "range": "6.02 eV, 237% of their mean size (0.64 eV without RPBE)", "signs": "differ, but only by RPBE's"}, "clean": {"rev-vdW-DF2": -5.67, "r²SCAN+rVV10": -6.44, "optB88-vdW": -5.54, "RPBE": -1.88}}, "rise_from_the_clean_face_eV": {"rev-vdW-DF2": 3.65, "r²SCAN+rVV10": 3.78, "optB88-vdW": 3.45, "RPBE": 5.25, "range": "1.80 eV, 45% of their mean size (0.33 eV without RPBE)", "signs": "agree"}, "entrance": "PET-MAD pressed the molecule through the layer onto the slab and lifted it off in several ways, and DFT relaxed only the highest point of the lowest one or two, with the height of its centre held and springs that keep its bonds from stretching far, which can raise it. A point whose layer then moved by over 0.8 Å is passed over, so the easiest way in may be lower. It lay 3.9 Å from the slab, and at -0.22 eV against the free molecule in rev-vdW-DF2. So no clear barrier over the gas was seen, but the potential may hide one further in. The layer moved by up to 0.8 Å in that relaxation, so a point further in may lie higher.", "in_rev-vdW-DF2": {"bonded": "Ru to 2 Ru; N to 1 Ru (×3); C to 1 Ru (×3); N to 2 Ru; O to 1 Ru", "bonded_on_the_clean_face": "Ru to 2 Ru; N to 1 Ru (×3); C to 1 Ru (×3); N to 2 Ru; O to 1 Ru", "bonds_to_the_slab_Å": {"Ru1–Ru(s)": [2.95, 2.96], "N6–Ru(s)": [2.1], "C7–Ru(s)": [2.18], "N12–Ru(s)": [2.06], "N21–Ru(s)": [2.13], "C22–Ru(s)": [2.19], "N27–Ru(s)": [2.02, 2.35], "C32–Ru(s)": [2.01], "O33–Ru(s)": [2.23]}, "own_bonds_Å": {"Ru1–N6": 2.08, "C2–N6": 1.46, "N6–C7": 1.41, "C7–C8": 1.51, "Ru1–N12": 2.33, "C7–N12": 1.45, "N12–C13": 1.47, "Ru1–N21": 2.15, "C17–N21": 1.46, "N21–C22": 1.44, "C22–C23": 1.51, "C22–N27": 1.38, "N27–C28": 1.46, "Ru1–C32": 1.97, "C32–O33": 1.25, "Ru1–C34": 1.84, "C34–O35": 1.17}, "bader_charge_e": -1.24, "bader_charges_e": {"Ru1": 0.87, "C2": 0.33, "N6": -1.01, "C7": 0.55, "C8": 0.02, "N12": -0.99, "C13": 0.32, "C17": 0.28, "N21": -0.96, "C22": 0.61, "C23": 0.02, "N27": -1.03, "C28": 0.32, "C32": 0.48, "O33": -1.11, "C34": 0.89, "O35": -1.14}, "work_function_eV": {"the_layer_alone": 3.98, "with_it": 3.87}, "wavenumbers_cm-1": "71 87 96 102 115 129 145 163 166 188 201 207 222 231 233 246 263 274 292 294 303 313 318 320 329 333 351 365 383 404 409 414 436 452 465 479 501 506 512 524 540 561 595 616 642 741 752 880 925 995 1000 1006 1012 1062 1064 1066 1070 1080 1084 1090 1092 1116 1139 1177 1198 1269 1298 1350 1355 1365 1380 1388 1391 1393 1405 1416 1420 1423 1426 1433 1439 1440 1443 1450 1459 1465 1900 2675 2911 2911 2919 2923 2933 2937 2964 2978 2989 3019 3027 3043 3047 3061 3064 3087 3087", "to_the_nearest_spectators_Å": ["H5–H(l) 1.73", "H20–H(l) 1.98", "H29–H(l) 2.03"], "structure_Å": "Ru1 0.00 0.00 1.44; C2 -0.29 2.68 2.81; H3 -0.32 2.13 3.77; H4 -1.31 2.74 2.43; H5 0.07 3.69 3.03; N6 0.55 1.96 1.86; C7 1.92 1.77 2.13; C8 2.54 2.50 3.29; H9 2.40 3.58 3.21; H10 3.62 2.31 3.35; H11 2.08 2.17 4.24; N12 2.24 0.36 1.97; C13 2.76 -0.28 3.19; H14 2.94 -1.35 3.01; H15 3.70 0.17 3.53; H16 2.03 -0.19 4.01; C17 1.21 -2.72 1.61; H18 1.31 -3.78 1.25; H19 1.33 -2.73 2.70; H20 2.01 -2.13 1.14; N21 -0.07 -2.14 1.21; C22 -1.15 -2.94 1.73; C23 -0.91 -3.72 3.01; H24 -1.78 -4.35 3.24; H25 -0.75 -3.04 3.87; H26 -0.05 -4.38 2.94; N27 -2.42 -2.45 1.52; C28 -3.40 -2.53 2.60; H29 -4.26 -1.91 2.33; H30 -3.76 -3.56 2.79; H31 -2.96 -2.14 3.53; C32 -1.88 0.44 1.06; O33 -2.91 0.74 1.70; C34 -0.49 -0.29 3.19; O35 -0.90 -0.50 4.27; Ru(s) -0.34 -1.80 -0.88; Ru(s) -1.62 0.68 -0.93; Ru(s) 1.58 2.50 0.10; Ru(s) 2.83 0.08 0.02; Ru(s) -1.67 -3.94 -0.15; Ru(s) -2.92 -1.55 -0.22; Ru(s) -4.20 0.83 -0.12; H(l) 1.14 4.97 2.58; H(l) 3.79 -2.72 1.80; H(l) -5.94 -2.05 1.22"}, "doubts": ["Some of these results are doubtful; see the notes after them."], "notes_on_the_results": {"doubts": ["In rev-vdW-DF2 1 of 4 starts of Ru(Me-amd)2(CO)2* on the clean face didn't stay as they were. The lowest of those became Ru(Me-amd)(CO)2* + Me-amd*, 0.19 eV below the given state, which may be short-lived."]}, "run_times": ["a search for a fragment's layers with the learned potential PET-MAD (200 atoms): 6,377 s on 16 vCPUs (Intel Xeon).", "anneals by molecular dynamics, and relaxations with a learned potential, and not DFT (140 atoms): 106 s on one shared H100.", "relaxations with a learned potential, and not DFT, 2 runs (140 to 175 atoms): 2 to 3 s each on one shared H100.", "rev-vdW-DF2 relaxation of a slab in our DFT code, 13 runs (140 to 175 atoms): 451 to 4,060 s each on 16 vCPUs (AMD EPYC, Intel Xeon).", "rev-vdW-DF2 single point on a slab in our DFT code, with a search for lower electronic states, 6 runs (140 to 175 atoms): 177 to 1,743 s each on 16 vCPUs (AMD EPYC, Intel Xeon).", "a search for a fragment's poses with the learned potential PET-MAD (135 atoms): 2,408 s on 16 vCPUs (AMD EPYC).", "a search for a fragment's poses among spectators with the learned potential PET-MAD (175 atoms): 2,669 s on 16 vCPUs (AMD EPYC).", "a search for spectators' places around a held fragment with the learned potential PET-MAD (175 atoms): 578 s on 16 vCPUs (Intel Xeon).", "r²SCAN+rVV10 single point on a slab in our DFT code, with a search for lower electronic states, 3 runs (140 to 175 atoms): 393 to 665 s each on 16 vCPUs (AMD EPYC, Intel Xeon).", "optB88-vdW single point on a slab in our DFT code, with a search for lower electronic states, 3 runs (140 to 175 atoms): 127 to 338 s each on 16 vCPUs (Intel Xeon).", "RPBE single point on a slab in our DFT code, with a search for lower electronic states, 3 runs (140 to 175 atoms): 98 to 124 s each on 16 vCPUs (AMD EPYC, Intel Xeon).", "rev-vdW-DF2 force constants of an adsorbate by finite differences in our DFT code, 6 runs (175 atoms): 2,394 to 4,065 s each on 16 vCPUs (Intel Xeon).", "rev-vdW-DF2 relaxation with a molecule's height held in our DFT code, with the learned potential PET-MAD choosing the steps, 2 runs (175 atoms): 1,013 to 1,761 s each on 16 vCPUs (AMD EPYC, Intel Xeon)."]}